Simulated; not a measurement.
{"formula": "Mg2CdZnSe4", "space_group": "I-42m", "property": "Raman spectrum", "method": {"name": "harmonic modes at Γ, from force constants by displacements in r²SCAN+rVV10, and Born charges and Raman tensors by perturbation theory in r²SCAN, with Placzek's formula for a powder's areas at 532 nm and 300 K, off resonance", "program": "The DFT code, with our own scripts for the modes, their symmetries and their areas", "known_error": "In our tests on 40 insulators, half of 110 measured Raman lines were met within 1.4%, and nine in ten within 7%; the line of largest area was the one that is measured strongest in 8 of 10 crystals (whose spectra we took from memory), and no efficiency was set against a measured one."}, "notes": ["Strongest means of largest area. Widths aren't calculated, and a narrow line may stand taller.", "Only a few kinds of bond are examined in naming a mode's motion, so it may also stretch others.", "The remaining notes are on the crystal's structure and ground state.", "The gap in r²SCAN+rVV10 is typically 20 to 30% too narrow, by our tests."], "caution": "Some of these results are doubtful; see the notes after them.", "values": {"lines_allowed_by_symmetry": 14, "strongest_line_cm-1": 63, "strongest_line_percent_of_area": 51, "strongest_line_efficiency_1e-9_per_cm_per_sr": 190, "total_efficiency_1e-9_per_cm_per_sr": 380, "lines": [{"frequency_cm-1": 63, "symmetry": "E", "area_percent_of_strongest": 100, "kinetic_energy_and_motion": "Se 53%, Cd 31%"}, {"frequency_cm-1": 63, "symmetry": "B2", "area_percent_of_strongest": 46, "kinetic_energy_and_motion": "Cd 46%, Zn 27%, Se 27%"}, {"frequency_cm-1": 93, "symmetry": "E", "area_percent_of_strongest": 3, "kinetic_energy_and_motion": "Se 49%, Zn 33%"}, {"frequency_cm-1": 100, "symmetry": "B1", "area_percent_of_strongest": "<1", "kinetic_energy_and_motion": "Se 71%, Mg 29%"}, {"frequency_cm-1": 169, "symmetry": "A1", "area_percent_of_strongest": 31, "kinetic_energy_and_motion": "Se 100%"}, {"frequency_cm-1": 170, "symmetry": "E", "area_percent_of_strongest": 1, "kinetic_energy_and_motion": "Se 56%, Cd 38%"}, {"frequency_cm-1": 174, "symmetry": "B2", "area_percent_of_strongest": "<1", "kinetic_energy_and_motion": "Se 50%, Cd 32%, Zn 17%"}, {"frequency_cm-1": 182, "symmetry": "A1", "area_percent_of_strongest": 8, "kinetic_energy_and_motion": "Se 100%"}, {"frequency_cm-1": 196, "symmetry": "E", "area_percent_of_strongest": 1, "kinetic_energy_and_motion": "Zn 49%, Se 49%; stretches Zn–Se"}, {"frequency_cm-1": 211, "symmetry": "B2", "area_percent_of_strongest": 3, "kinetic_energy_and_motion": "Se 56%, Zn 43%; stretches Zn–Se"}, {"frequency_cm-1": 277, "symmetry": "B1", "area_percent_of_strongest": "<1", "kinetic_energy_and_motion": "Mg 71%, Se 29%; stretches Mg–Se"}, {"frequency_cm-1": 283, "symmetry": "E", "area_percent_of_strongest": 2, "kinetic_energy_and_motion": "Mg 76%, Se 24%; stretches Mg–Se"}, {"frequency_cm-1": 288, "symmetry": "E", "area_percent_of_strongest": "<1", "kinetic_energy_and_motion": "Mg 89%; stretches Mg–Se"}, {"frequency_cm-1": 296, "symmetry": "B2", "area_percent_of_strongest": "<1", "kinetic_energy_and_motion": "Mg 90%; stretches Mg–Se"}], "optical_modes_by_where_symmetry_allows_them": {"Raman": "2A1 + 2B1", "Raman and infrared": "4B2 + 6E", "neither Raman nor infrared": "A2"}, "mean_electronic_permittivity": 5.21}, "structure": {"cell": {"a": 5.918, "c": 11.706}, "sites": [["Mg", "4d", 0, 0.5, 0.25], ["Cd", "2a", 0, 0, 0], ["Zn", "2b", 0, 0, 0.5], ["Se", "8i", 0.2359, 0.2359, 0.3755]], "relaxed_in": "r²SCAN+rVV10", "starting_structure": "a calculated one from the Alexandria database"}, "ground_state": {"method": "r²SCAN+rVV10", "program": "dft", "energy_above_hull_meV_per_atom": 20, "magnetic_order": "none"}, "notes_on_the_results": {"notes": ["A spectrum might not resolve the strongest and the line at 63.2 cm⁻¹. As one line, they would have an efficiency of 283 × 10⁻⁹ per cm and steradian, but only vibrations that symmetry makes equal count as one line here.", "With a least direct gap of only 2.23 eV in r²SCAN+rVV10, the Raman strengths are rough, and in our test a gap of 1.2 eV gave ZnO the wrong strongest line. They grow fast as a gap narrows, so any error in the gap shows in them, and a laser of 2.33 eV that is near the real gap, or above it, gives other strengths, by resonance.", "Polar modes are given at their transverse frequencies, with only the Raman area that is scattered within about 15 cm⁻¹ of those. Their longitudinal and oblique waves scatter at other frequencies, up to 334 cm⁻¹, and are left out of the lines, the total and the shares.", "A separate calculation of its harmonic spectrum, by frozen waves, found no imaginary mode at its own wavevectors."]}, "run_times": {"this_property": ["r²SCAN+rVV10 finite-difference Γ-point phonons with their ground state (8 atoms, 75 k-points): 42 s on 16 vCPUs (AMD EPYC).", "r²SCAN DFPT permittivity and Born charges with their ground state (8 atoms, 75 k-points, further k-points of its own for the field's response): 45 s on 4 vCPUs (AMD EPYC).", "r²SCAN DFPT Raman tensors and χ⁽²⁾ with their ground state (8 atoms, 4×4×4 k-mesh, 6×6×6 k-mesh for the density and further k-points of its own for the field's response): 5.1 min on 16 vCPUs (AMD EPYC).", "Together these used 96 vCPU-minutes."]}}